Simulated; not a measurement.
{"formula": "SrAgAuGa2", "space_group": "Imm2", "property": "Bader charges", "method": {"name": "r²SCAN, with Bader's analysis of the density", "program": "our DFT code", "known_error": "In our tests on over 100 crystals, our DFT code's and VASP's mean charges of an element differed by 0.01 e in the median, and by about 0.3 e at most, in perchlorates, where our DFT code's match a calculation with all the electrons."}, "notes": ["Sites are numbered by element in the order of the structure's list, and are given only where an element's atoms differ by 0.05 e or more.", "A Bader charge is not an oxidation state: in a salt it's usually smaller, and in an alloy it also counts how the atoms share the space.", "Our own script averages the atoms' charges, and gives any maximum of the density on a bond between two like atoms of a non-metal or metalloid to those atoms.", "Electrons between the atoms, as in an electride, count as an atom's unless the density has a maximum there.", "The values leave out spin–orbit coupling."], "structure": {"cell": {"a": 4.448, "b": 4.531, "c": 10.824}, "sites": [["Sr", "2a", 0, 0, 0], ["Ag", "2b", 0, 0.5, 0.2614], ["Au", "2a", 0, 0, 0.6078], ["Ga", "2a", 0, 0, 0.3731], ["Ga", "2b", 0, 0.5, 0.7435]], "relaxed_in": "r²SCAN", "starting_structure": "a calculated one from the Alexandria database"}, "values": {"mean_charges_e": {"Sr": 1.44, "Ag": -0.32, "Au": -1.02, "Ga": -0.05}, "charges_of_unlike_sites_e": {"Ga1": -0.1, "Ga2": 0.0}, "mean_basin_volumes_Å3": {"Sr": 19.3, "Ag": 21.9, "Au": 28.1, "Ga": 19.9}}, "ground_state": {"method": "r²SCAN", "program": "our DFT code", "energy_above_hull_meV_per_atom": 27, "magnetic_order": "none"}, "run_times": {"this_property": ["Our DFT code, r²SCAN single point with Bader charges (5 atoms, 864 k-points): 39 s on 4 vCPUs (AMD EPYC)."]}}